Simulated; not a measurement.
{"formula": "YMg4Ag2", "space_group": "P4_2/mnm", "property": "optical response and colour of a metal", "method": {"name": "r²SCAN", "program": "dft", "known_error": "In our tests on 21 metals, its reflectance near 633 nm missed the measured one by 4 percentage points in the median, but by 19 to 28 in copper, TiN and AuAl₂, and in an earlier test by 38 in VN."}, "notes": ["The spectrum is that of independent particles, without local fields or spin–orbit coupling. The free electrons' damping isn't calculated, but taken as 0.1 eV. The transitions between bands are smeared by 0.1 eV, and their lifetimes, which would smooth peaks and dips, are left out.", "A reflectance is a flat surface's at normal incidence, and the colour is that of its mirror reflection in daylight. They and ε are means over polarisations. The film is free-standing and has that mean ε, and the sunlight is AM1.5G. The sphere is far smaller than the wavelength, and a value for a range is a mean over photon energy. The dip is the lowest clear local minimum from 390 to 750 nm, and its place is only rough.", "r²SCAN puts the filled d bands of Ag too high, so any transitions from them begin too low, in a true metal by some tenths of an eV.", "The lowest plasmon is taken as the first energy at which ε₁ rises through zero with an ε₂ under 2, or under 5 if that zero is sharp. The strongest peak of energy loss can lie far higher. Over 8 eV ε₁ often grazes zero, so the plasmon can be many eV wide, and another zero could have counted. Its energy hasn't been tested against measurement."], "values": {"unscreened_plasma_energy_of_free_electrons_eV": 4.86, "least_unscreened_plasma_energy_over_polarisations_eV": 4.44, "polarisation_of_plasmon_and_onset": "along c", "lowest_plasmon_eV": 10.73, "interband_onset_eV": null, "reflectance_percent": {"450 nm": 65, "550 nm": 74, "633 nm": 75, "650 nm": 74}, "permittivity_at_633_nm": {"ε1": -17, "ε2": 16}, "dip_in_reflectance": {"wavelength_nm": 720, "reflectance_percent": 70}, "interband_ε2": {"0.5 eV": 101, "0.75 eV": 65, "1 eV": 37, "1.25 eV": 25, "1.5 eV": 20, "2 eV": 15, "3 eV": 7.0, "5 eV": 2.9}, "plasmonic_quality_−ε1/ε2_at_633_nm": 1.1, "colour_CIELAB": {"L*": 88, "a*": 0, "b*": 6, "C*": 6}, "sunlight_absorbed_by_an_opaque_piece_percent": 26, "daylight_through_a_10_nm_film_percent": 30, "width_of_hyperbolic_range_eV": 0.0, "absorption_of_a_small_sphere_in_water_um2_per_um3": {"400 to 700 nm": 20, "700 to 1350 nm": 3.8}, "mean_interband_ε2_from_800_to_2500_nm": 45}, "structure": {"cell": {"a": 8.261, "c": 4.497}, "sites": [["Y", "2a", 0, 0, 0], ["Mg", "8i", 0.1614, 0.5898, 0], ["Ag", "4f", 0.2807, 0.2807, 0]], "relaxed_in": "r²SCAN", "starting_structure": "a calculated one from the Alexandria database"}, "ground_state": {"method": "r²SCAN", "program": "dft", "energy_above_hull_meV_per_atom": 31, "magnetic_order": "none"}, "notes_on_the_results": {"notes": ["The free electrons' plasma energy is 4.86 eV (4.4 across c and 5.6 along c). The plasmon is given for light polarised along c, where the crystal conducts best. With the transitions between bands, the lowest plasmon lies at 10.73 eV, where that polarisation's ε₁ rises through zero and ε₂, with the free electrons' part, is 0.57.", "For light polarised along c, the ε₂ of the transitions between bands is already over 1 at 0.3 eV, the lowest energy that is looked at, so no onset is given. A clear window, in which it stays under 1 just above the plasmon, is looked for only where the plasmon lies under 5 eV.", "The absorption of a small sphere of it in water has no strong, clear peak between 0.5 and 5 eV, but rises to 185 μm² per μm³ by 5 eV. The sphere's plasmon needs ε₁ near −3.5 and a small ε₂."]}, "run_times": {"this_property": ["r²SCAN single point with independent-particle optics (14 atoms, 192 k-points, 96-point k-mesh for the optics, 189 bands, k·p interpolation between the k-points): 2.2 min on 4 vCPUs (AMD EPYC)."]}}